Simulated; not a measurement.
{"layers_of": "Cl", "formula": "Cl", "series": "Only the coverage changes.", "face": "tetragonal MoSi₂(110)", "about": "Part of a network of reactions for the thermal atomic layer deposition of MoSi2 on itself. The slab was cut from the crystal at rev-vdW-DF2's lattice (a = 3.215, c = 7.867 Å), and is 6.8 Å thick, with its lowest 50% of atoms held and Mo and Si outermost. In rev-vdW-DF2 its surface energy is 8% above that of the lowest face that was tried, (112), at chemical potentials midway between those of the film's equilibria with its two neighbouring solids. In rev-vdW-DF2's tests of this slab with Cl, CO and an adatom, a finer k-mesh than the energies' moved an energy of adsorption by up to 0.005 eV (0.2%), a wider cell (where the site was the same) by 0.007 eV (0.3%), and more held layers by 0.04 eV (2.1%), where the percentages are of those energies' mean size. The film is taken to be this form of the crystal, though it may grow in another, or be amorphous.", "method": "Plane-wave PAW DFT in our DFT code. rev-vdW-DF2 made the structures and vibrations, from starts that learned potentials proposed, and r²SCAN+rVV10, optB88-vdW and RPBE are single points on those structures. optB88-vdW is close kin to rev-vdW-DF2, so their agreement shows little. RPBE has no dispersion, so it binds large fragments too weakly, to the slab and to each other. A star marks what is adsorbed. Energies are electronic, with no zero-point energy unless they say so. PET-MAD ran with D3 dispersion. The slab is Mo28Si56, with its lowest 42 atoms held, in a cell of 1.25 nm² by 22.5 Å, with a dipole correction. Its k-mesh is 2×2 shifted for structures and 3×3 for energies, which are extrapolated from a Gaussian smearing of 0.2 eV. Each energy had a search for lower electronic states. rev-vdW-DF2's also tested for a magnet, and the other methods have spin only where it found one. Each layer is the lowest that was found with every copy whole and touching the slab, and with no atom of the slab over about 1.8 Å from its site. It has to repeat with the cell, so an order that doesn't fit is missed. Copies may not come within bonding distance, of about 1.25 single bonds, except by metal, Si or B atoms, or as bare P. Nothing here tests a layer against breaking up, or against a compound of the film.", "known_errors": ["Against 9 binding energies of H, O and small molecules on Ru, Rh and Ir, derived from measurements, the mean absolute error was 0.33 eV (29% of the mean size) in rev-vdW-DF2, 0.49 (43%) in r²SCAN+rVV10, 0.33 (29%) in optB88-vdW and 0.29 (25%) in RPBE. In rev-vdW-DF2, all of them were too strong. RPBE's error is mostly that of NH₃ and two alkanes, which it binds too weakly or not at all. In rev-vdW-DF2, 7 differences between them of over 0.2 eV (0.61 on average) were 25% off, and 100% had the right sign. So rev-vdW-DF2 missed our pass mark (0.2 eV and 25%, with differences under 50% off and 85% right in sign). Trends between faces are barely tested. No measured case had a halogen, a precursor or a large ligand, or was on Mo or a compound.", "Against the 7 densest layers seen in vacuum on Ru and Rh, the mean absolute error was 0.10 of a layer (17% of the mean size) in rev-vdW-DF2, 0.14 (23%) in r²SCAN+rVV10, 0.10 (17%) in optB88-vdW and 0.08 (14%) in RPBE. Ours end where one more molecule binds by under 30 kT, partly at assumed temperatures, and Cl's and Br's were 56% and 31% too dense in rev-vdW-DF2, though slow sticking may limit the measured ones. Against 2 measured falls of binding with coverage on Ru, the mean absolute error was 0.18 eV (41% of the mean size) in rev-vdW-DF2, 0.15 (34%) in r²SCAN+rVV10, 0.18 (40%) in optB88-vdW and 0.07 (16%) in RPBE. So rev-vdW-DF2 met our pass mark (20% in the layers, and 0.2 eV and 50% in the falls). No measured case was of a large ligand, or on Mo or a compound.", "For 42 random fragments and faces, a search twice as long from another seed differed by 0.010 eV a copy on average over 216 counts (4% of their mean change with coverage), and 0.24 at worst, where no atom of the slab had moved by over 0.8 Å. Where one had, it was 0.037 eV a copy on average over 69 counts (11% of their mean change with coverage), and 0.23 at worst.", "In 54 random cases with no spin in the narrower cells, VASP's r²SCAN+rVV10 gave the changes in a copy's mean energy with coverage within 0.011 eV of this program's on average (2.4% of their mean size), and 0.05 eV at worst."], "search": "At each count the learned potential PET-MAD began 64 to 96 relaxations, of ordered and random arrangements and of changes to the lowest. Another learned potential also ranked the lowest, with short anneals. DFT relaxed up to 4 of each count, and a lower one may exist.", "reaction": "½ Cl2(g) → Cl*", "how_to_read": "A further copy's energy is the mean for those added since the row before. Structures have z from the clean slab's highest atom. Only the last listed copy vibrates, with everything else still, and it needn't be a typical one.", "clean_face_in_rev-vdW-DF2": {"sides_Å": [[12.02, 0.0], [-6.0, 10.42]], "repeats_of_its_smallest_cell": 7, "work_function_eV": 4.45, "highest_atoms_Å": "Si -1.30 7.20 -2.26; Si -4.73 10.17 -2.26; Si 2.13 4.22 -2.26; Si 2.99 8.68 -2.26; Si 5.56 1.24 -2.26; Si 6.42 5.71 -2.26; Si 9.86 2.73 -2.26; Si 0.45 9.17 -2.26; Si 3.02 1.73 -2.26; Si 3.88 6.20 -2.26; Si 10.75 0.25 -2.26; Si 7.31 3.22 -2.26; Si -3.84 7.69 -2.26; Si -0.41 4.71 -2.26; Mo -2.14 9.67 -2.31; Mo 0.43 2.23 -2.31; Mo 1.29 6.70 -2.31; Mo 8.16 0.74 -2.31; Mo 4.72 3.72 -2.31; Mo 5.58 8.19 -2.31; Mo -3.00 5.21 -2.31; Si -0.90 9.43 0.00; Si 1.68 1.99 0.00; Si 2.54 6.45 0.00; Si 9.40 0.50 0.00; Si 5.97 3.48 0.00; Si 6.83 7.94 0.00; Si -1.76 4.97 0.00; Si 0.04 6.94 0.00; Si -3.39 9.92 0.00; Si 3.48 3.96 0.00; Si 4.34 8.43 0.00; Si 6.91 0.99 0.00; Si 7.77 5.45 0.00; Si -0.82 2.48 0.00; Mo -2.57 7.44 -0.11; Mo 0.00 0.00 -0.11; Mo 0.86 4.46 -0.11; Mo 1.72 8.93 -0.11; Mo 4.29 1.49 -0.11; Mo 5.15 5.95 -0.11; Mo 8.59 2.98 -0.11"}, "layers": [{"copies": 1, "per_nm²": 0.8, "each_further_copy_eV": {"rev-vdW-DF2": -2.31, "r²SCAN+rVV10": -2.44, "optB88-vdW": -2.36, "RPBE": -1.96, "range": "0.48 eV, 21% of their mean size (0.13 eV without RPBE)", "signs": "agree"}, "in_rev-vdW-DF2": {"copies_by_their_bonds": {"Cl to 1 Mo": 1}, "bonds_to_the_slab_Å": {"Cl–Mo": "2.38"}, "mean_bader_charge_e": -0.56, "work_function_eV": 4.86, "largest_move_of_a_slab_atom_Å": 0.14, "the_last_copy's_wavenumbers_cm-1": "67 75 274", "structure_Å": "Cl 1.72 8.93 2.42"}}, {"copies": 4, "per_nm²": 3.2, "each_further_copy_eV": {"rev-vdW-DF2": -2.15, "r²SCAN+rVV10": -2.22, "optB88-vdW": -2.19, "RPBE": -1.76, "range": "0.46 eV, 22% of their mean size (0.07 eV without RPBE)", "signs": "agree"}, "mean_of_all_copies_eV": {"rev-vdW-DF2": -2.19, "r²SCAN+rVV10": -2.28, "optB88-vdW": -2.23, "RPBE": -1.81}, "in_rev-vdW-DF2": {"copies_by_their_bonds": {"Cl to 1 Mo": 4}, "bonds_to_the_slab_Å": {"Cl–Mo": "2.38"}, "to_the_nearest_other_copy_Å": "4.33 to 4.47", "mean_bader_charge_e": -0.52, "work_function_eV": 5.84, "largest_move_of_a_slab_atom_Å": 0.12, "the_last_copy's_wavenumbers_cm-1": "65 75 280", "structure_Å": "Cl 1.83 8.93 2.38; Cl 8.58 2.96 2.38; Cl -0.11 -0.01 2.38; Cl 5.16 5.96 2.38"}}, {"copies": 7, "per_nm²": 5.6, "each_further_copy_eV": {"rev-vdW-DF2": -1.98, "r²SCAN+rVV10": -2.03, "optB88-vdW": -2.02, "RPBE": -1.56, "range": "0.47 eV, 25% of their mean size (0.05 eV without RPBE)", "signs": "agree"}, "mean_of_all_copies_eV": {"rev-vdW-DF2": -2.1, "r²SCAN+rVV10": -2.17, "optB88-vdW": -2.14, "RPBE": -1.7}, "in_rev-vdW-DF2": {"copies_by_their_bonds": {"Cl to 1 Mo": 7}, "bonds_to_the_slab_Å": {"Cl–Mo": "2.38"}, "to_the_nearest_other_copy_Å": "4.54", "mean_bader_charge_e": -0.49, "work_function_eV": 6.5, "largest_move_of_a_slab_atom_Å": 0.1, "the_last_copy's_wavenumbers_cm-1": "63 73 285", "structure_Å": "Cl 5.15 5.96 2.37; Cl 8.58 2.98 2.37; Cl 4.29 1.49 2.37; Cl 0.86 4.47 2.37; Cl -2.58 7.45 2.37; Cl 1.72 8.93 2.37; Cl 0.00 0.00 2.37"}}, {"copies": 9, "per_nm²": 7.2, "each_further_copy_eV": {"rev-vdW-DF2": -1.46, "r²SCAN+rVV10": -1.63, "optB88-vdW": -1.41, "RPBE": -0.78, "range": "0.85 eV, 64% of their mean size (0.22 eV without RPBE)", "signs": "agree"}, "mean_of_all_copies_eV": {"rev-vdW-DF2": -1.96, "r²SCAN+rVV10": -2.05, "optB88-vdW": -1.98, "RPBE": -1.5}, "in_rev-vdW-DF2": {"copies_by_their_bonds": {"Cl to 1 Mo and 1 Si": 5, "Cl to 1 Mo": 4}, "bonds_to_the_slab_Å": {"Cl–Mo": "2.37 to 2.62", "Cl–Si": "2.24 to 2.32"}, "to_the_nearest_other_copy_Å": "3.14 to 4.29", "mean_bader_charge_e": -0.55, "work_function_eV": 5.92, "largest_move_of_a_slab_atom_Å": 0.18, "the_last_copy_is_bonded": "Cl to 1 Mo and 1 Si", "the_last_copy's_wavenumbers_cm-1": "114 169 255", "structure_Å": "Cl 4.90 5.95 2.36; Cl 8.22 4.48 2.06; Cl 3.19 0.32 2.03; Cl 0.88 4.45 2.35; Cl -2.31 7.42 2.35; Cl 1.58 8.83 2.34; Cl 6.22 9.09 2.10; Cl 5.31 2.63 2.06; Cl 9.11 1.39 2.05"}}, {"copies": 11, "per_nm²": 8.8, "each_further_copy_eV": {"rev-vdW-DF2": -1.35, "r²SCAN+rVV10": -1.48, "optB88-vdW": -1.32, "RPBE": -0.66, "range": "0.82 eV, 68% of their mean size (0.16 eV without RPBE)", "signs": "agree"}, "mean_of_all_copies_eV": {"rev-vdW-DF2": -1.85, "r²SCAN+rVV10": -1.95, "optB88-vdW": -1.86, "RPBE": -1.35}, "in_rev-vdW-DF2": {"copies_by_their_bonds": {"Cl to 1 Mo and 1 Si": 8, "Cl to 1 Mo": 3}, "bonds_to_the_slab_Å": {"Cl–Mo": "2.41 to 2.61", "Cl–Si": "2.23 to 2.30"}, "to_the_nearest_other_copy_Å": "3.11 to 3.28", "mean_bader_charge_e": -0.57, "work_function_eV": 5.78, "largest_move_of_a_slab_atom_Å": 0.18, "the_last_copy_is_bonded": "Cl to 1 Mo and 1 Si", "the_last_copy's_wavenumbers_cm-1": "136 180 248", "structure_Å": "Cl -0.17 3.26 2.00; Cl -3.01 8.94 2.06; Cl 11.89 0.04 2.34; Cl 5.56 4.44 2.03; Cl 1.92 5.61 2.02; Cl 1.67 8.83 2.34; Cl 8.59 2.96 2.35; Cl -2.11 5.96 2.02; Cl 4.81 7.48 2.00; Cl 5.83 1.09 2.11; Cl 2.82 1.92 2.12"}}, {"copies": 12, "per_nm²": 9.6, "each_further_copy_eV": {"rev-vdW-DF2": -1.21, "r²SCAN+rVV10": -1.36, "optB88-vdW": -1.13, "RPBE": -0.46, "range": "0.90 eV, 87% of their mean size (0.23 eV without RPBE)", "signs": "agree"}, "mean_of_all_copies_eV": {"rev-vdW-DF2": -1.79, "r²SCAN+rVV10": -1.9, "optB88-vdW": -1.8, "RPBE": -1.27}, "in_rev-vdW-DF2": {"copies_by_their_bonds": {"Cl to 1 Mo and 1 Si": 10, "Cl to 1 Mo": 2}, "bonds_to_the_slab_Å": {"Cl–Mo": "2.42 to 2.60", "Cl–Si": "2.23 to 2.33"}, "to_the_nearest_other_copy_Å": "3.01 to 3.22", "mean_bader_charge_e": -0.57, "work_function_eV": 5.58, "largest_move_of_a_slab_atom_Å": 0.19, "the_last_copy_is_bonded": "Cl to 1 Mo and 1 Si", "the_last_copy's_wavenumbers_cm-1": "166 178 245", "structure_Å": "Cl 0.66 7.74 2.02; Cl -0.30 1.50 1.98; Cl 6.42 8.89 2.01; Cl 3.67 6.39 2.10; Cl -1.41 10.41 1.98; Cl -2.37 4.16 2.02; Cl 6.64 5.52 2.10; Cl 3.88 3.02 2.01; Cl -2.60 7.43 2.33; Cl 0.89 4.47 2.33; Cl 2.93 9.88 2.02; Cl 7.37 2.03 2.02"}}, {"copies": 13, "per_nm²": 10.4, "each_further_copy_eV": {"rev-vdW-DF2": -0.73, "r²SCAN+rVV10": -0.79, "optB88-vdW": -0.77, "RPBE": -0.02, "range": "0.77 eV, 133% of their mean size (0.06 eV without RPBE)", "signs": "too near zero to tell"}, "mean_of_all_copies_eV": {"rev-vdW-DF2": -1.71, "r²SCAN+rVV10": -1.81, "optB88-vdW": -1.72, "RPBE": -1.18}, "in_rev-vdW-DF2": {"copies_by_their_bonds": {"Cl to 1 Mo and 1 Si": 9, "Cl to 1 Mo": 2, "Cl to 1 Mo and 2 Si": 1, "Cl to 1 Si": 1}, "bonds_to_the_slab_Å": {"Cl–Mo": "2.40 to 2.59", "Cl–Si": "2.12 to 2.49"}, "to_the_nearest_other_copy_Å": "3.01 to 3.21", "mean_bader_charge_e": -0.57, "work_function_eV": 5.65, "largest_move_of_a_slab_atom_Å": 0.69, "the_last_copy_is_bonded": "Cl to 1 Mo and 1 Si", "the_last_copy's_wavenumbers_cm-1": "185 200 267", "structure_Å": "Cl 0.65 7.71 1.98; Cl -1.32 10.37 1.95; Cl 7.52 1.89 2.02; Cl 2.96 9.67 2.01; Cl 4.70 3.21 1.74; Cl 11.24 1.46 1.99; Cl -5.47 9.00 2.04; Cl 2.17 1.71 2.75; Cl 3.66 6.30 2.09; Cl 6.68 5.67 2.10; Cl 0.80 4.57 2.34; Cl -2.56 7.43 2.31; Cl -2.43 4.21 1.99"}}, {"copies": 14, "per_nm²": 11.2, "each_further_copy_eV": {"rev-vdW-DF2": 0.09, "r²SCAN+rVV10": 0.21, "optB88-vdW": 0.0, "RPBE": 0.89, "range": "0.89 eV, 299% of their mean size (0.21 eV without RPBE)", "signs": "too near zero to tell"}, "mean_of_all_copies_eV": {"rev-vdW-DF2": -1.58, "r²SCAN+rVV10": -1.67, "optB88-vdW": -1.6, "RPBE": -1.03}, "in_rev-vdW-DF2": {"copies_by_their_bonds": {"Cl to 1 Mo and 1 Si": 9, "Cl to 1 Mo": 3, "Cl to 1 Si": 2}, "bonds_to_the_slab_Å": {"Cl–Mo": "2.37 to 2.58", "Cl–Si": "2.08 to 2.33"}, "to_the_nearest_other_copy_Å": "2.83 to 3.14", "mean_bader_charge_e": -0.57, "work_function_eV": 5.75, "largest_move_of_a_slab_atom_Å": 0.74, "the_last_copy_is_bonded": "Cl to 1 Mo and 1 Si", "the_last_copy's_wavenumbers_cm-1": "159 215 269", "structure_Å": "Cl 5.23 6.18 2.28; Cl 9.35 1.34 2.01; Cl 0.60 1.61 1.86; Cl -3.73 9.53 2.78; Cl 2.26 7.44 1.97; Cl 8.11 6.54 1.85; Cl 0.97 10.18 1.92; Cl -1.06 7.55 2.07; Cl 6.82 3.28 2.12; Cl -2.26 4.24 1.96; Cl 4.40 1.21 2.31; Cl 0.59 4.77 2.27; Cl 3.34 3.93 2.81; Cl 5.17 9.16 1.94"}}, {"copies": 15, "per_nm²": 12.0, "mean_of_all_copies_eV": {"rev-vdW-DF2": -1.44, "r²SCAN+rVV10": -1.53, "optB88-vdW": -1.46, "RPBE": -0.87}, "in_rev-vdW-DF2": {"copies_by_their_bonds": {"Cl to 1 Mo and 1 Si": 10, "Cl to 1 Mo": 3, "Cl to 1 Si": 2}, "bonds_to_the_slab_Å": {"Cl–Mo": "2.40 to 2.60", "Cl–Si": "2.09 to 2.39"}, "to_the_nearest_other_copy_Å": "2.79 to 3.08", "mean_bader_charge_e": -0.57, "work_function_eV": 5.67, "largest_move_of_a_slab_atom_Å": 1.62, "the_last_copy_is_bonded": "Cl to 1 Mo and 1 Si", "the_last_copy's_wavenumbers_cm-1": "171 224 361", "structure_Å": "Cl 5.10 6.12 2.26; Cl 10.46 0.50 2.10; Cl 7.24 0.34 1.99; Cl 6.48 8.70 1.96; Cl 2.51 4.36 2.10; Cl 8.87 3.06 2.23; Cl -0.95 5.80 3.39; Cl 1.35 1.12 1.91; Cl 8.35 6.08 1.90; Cl 6.08 3.47 2.79; Cl -2.53 8.95 1.93; Cl 4.24 1.31 2.27; Cl -0.33 3.34 1.85; Cl 3.26 8.31 2.03; Cl 0.46 8.04 2.11"}}, {"copies": 16, "per_nm²": 12.8, "mean_of_all_copies_eV": {"rev-vdW-DF2": -1.3, "r²SCAN+rVV10": -1.37, "optB88-vdW": -1.3, "RPBE": -0.7}, "in_rev-vdW-DF2": {"copies_by_their_bonds": {"Cl to 1 Mo and 1 Si": 8, "Cl to 1 Mo": 3, "Cl to 1 Si": 3, "Cl to 1 Mo and 2 Si": 2}, "bonds_to_the_slab_Å": {"Cl–Mo": "2.39 to 2.56", "Cl–Si": "2.10 to 2.72"}, "to_the_nearest_other_copy_Å": "2.77 to 2.95", "mean_bader_charge_e": -0.56, "work_function_eV": 5.7, "largest_move_of_a_slab_atom_Å": 0.78, "the_last_copy_is_bonded": "Cl to 1 Mo and 1 Si", "the_last_copy's_wavenumbers_cm-1": "195 247 287", "structure_Å": "Cl 9.03 2.88 2.32; Cl 3.20 8.34 2.10; Cl 6.24 8.39 1.84; Cl 0.24 2.97 1.79; Cl 1.65 0.35 2.01; Cl 7.48 0.31 1.86; Cl -1.25 5.34 2.74; Cl 4.76 5.77 2.28; Cl 6.14 2.99 2.82; Cl -2.69 8.00 2.23; Cl 7.66 5.67 2.74; Cl 4.67 0.13 1.92; Cl 3.41 2.86 1.87; Cl 0.33 7.87 1.85; Cl 1.84 5.51 1.87; Cl 10.61 0.45 2.10"}}], "denser_layers": "With 17 copies PET-MAD's relaxations left no such layer: two copies came within bonding distance (14 starts); one of the slab's atoms left its site (13 starts); a copy rose out of contact with the slab (5 starts). DFT didn't try that count. So the last row is where the search ended, and a real layer may saturate before or after it.", "lower_structures": ["In rev-vdW-DF2, with 16 in the cell, a start in which one of the slab's atoms left its site ended 2.73 eV a cell lower, so that layer is at best metastable."], "whether_the_methods_agree_on_further_copies": {"margin_eV": 0.05, "on_each_member's_sign": {"agree": 6, "disagree": 0, "too_close_to_tell": 2}, "on_each_pair's_order": {"agree": 28, "disagree": 0}}, "doubts": ["Some of these results are doubtful; see the notes after them."], "notes_on_the_results": {"doubts": ["With 15 in the cell, atoms of the slab move by up to 1.6 Å, which the listed structures don't show. So those energies include a lifting of atoms or a rebuilding of the face, which wasn't searched for itself. They can lie several eV a cell above the lowest, so no further copy's energy is listed between such a row and the next."]}, "run_times": ["a search for a fragment's layers with the learned potential PET-MAD (105 atoms): 3,303 s on 16 vCPUs (AMD EPYC).", "anneals by molecular dynamics, and relaxations with a learned potential, and not DFT, 10 runs (85 to 100 atoms): 71 to 109 s each on one shared H100.", "relaxations with a learned potential, and not DFT, 10 runs (85 to 100 atoms): 1 to 2 s each on one shared H100.", "rev-vdW-DF2 relaxation of a slab in our DFT code, 40 runs (84 to 100 atoms): 23 to 256 s each on 16 vCPUs (AMD EPYC, Intel Xeon).", "rev-vdW-DF2 single point on a slab in our DFT code, with a search for lower electronic states, 12 runs (84 to 100 atoms): 35 to 401 s each on 16 vCPUs (AMD EPYC, Intel Xeon).", "r²SCAN+rVV10 single point on a slab in our DFT code, with a search for lower electronic states, 11 runs (84 to 100 atoms): 109 to 757 s each on 16 vCPUs (AMD EPYC, Intel Xeon).", "optB88-vdW single point on a slab in our DFT code, with a search for lower electronic states, 11 runs (84 to 100 atoms): 35 to 196 s each on 16 vCPUs (AMD EPYC, Intel Xeon).", "RPBE single point on a slab in our DFT code, with a search for lower electronic states, 11 runs (84 to 100 atoms): 29 to 101 s each on 16 vCPUs (AMD EPYC, Intel Xeon).", "rev-vdW-DF2 force constants of an adsorbate by finite differences in our DFT code, 10 runs (85 to 100 atoms): 68 to 120 s each on 16 vCPUs (AMD EPYC, Intel Xeon)."]}